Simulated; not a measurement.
{"formula": "NaUSiO5", "space_group": "C2/c", "property": "magnetic ordering temperature, exchange couplings and magnons", "method": {"name": "r²SCAN+U (U = 1 eV on uranium) fit to collinear orders' energies, with a classical Monte Carlo", "program": "The DFT code and UppASD 6.0.2", "known_error": "Our tests had too few crystals with such spins to give its error."}, "notes": ["These values belong to the calculated collinear order, which may well not be the real one, and another order would have others.", "The couplings are from the energies of collinear orders, with the relaxed crystal held. 16 runs were made, in cells of up to 32 atoms. The k-meshes have 24 to 45 points.", "The Curie–Weiss temperature is much rougher than an ordering temperature, and can have the wrong sign where couplings compete.", "With the same couplings, quantum spins S would have mean-field and Curie–Weiss temperatures (S + 1)/S times as large as these classical ones.", "With a U the couplings and magnons may still be too strong. Classical spins order too low, which can hide that in the temperature.", "The remaining notes are on the crystal's structure and ground state.", "The ground state's moments on uranium are the spins alone, without the orbital moments that spin–orbit coupling brings. The real moments on uranium, and their order, may be quite different, or they may vanish.", "In our tests on UO₂, CeO₂ and CeF₃, the gap in r²SCAN+U was about 1 to 3 eV too narrow (against the measured gaps in Chen and Kaltsoyannis, J. Phys. Chem. C 126, 11426, 2022; Lukens et al., Chemical Science, 2023; and Itoh et al., Journal of Luminescence, 2009).", "With spin–orbit coupling a gap in r²SCAN+U is usually too narrow, so it needn't be nearer the real one than the gap without.", "r²SCAN+U can choose the wrong magnetic order, or give one to a crystal that really has none."], "caution": "Some of these results are doubtful; see the notes after them.", "structure": {"cell": {"a": 7.063, "b": 9.021, "c": 7.793, "beta": 114.61}, "sites": [["Na", "4e", 0, 0.3386, 0.25], ["U", "4a", 0, 0, 0], ["Si", "4e", 0, 0.678, 0.25], ["O", "4e", 0, 0.0857, 0.25], ["O", "8f", 0.0968, 0.2165, 0.635], ["O", "8f", 0.1768, 0.4326, 0.8965]], "relaxed_in": "r²SCAN+U (U = 1 eV on uranium)", "starting_structure": "a calculated one from the Alexandria database"}, "values": {"neel_temperature_K": null}, "ground_state": {"method": "r²SCAN+U", "program": "dft", "energy_above_hull_meV_per_atom": 0, "magnetic_order": "antiferromagnetic"}, "notes_on_the_results": {"notes": ["Because of the f moments of U, none of the figures below is given as a value.", "They are fitted to E = −Σ J e·e over pairs of unit vectors, so a positive J favours parallel spins. There are 7 couplings, out to 7.8 Å, which take in those of longer bonds. Of the couplings, 1 is too small to tell from none, and taken as none. The fit has no separate term for one bond within that reach, at 7.71 Å, so its coupling is either missing or taken in by others. The fit misses the energies by 0.00 meV per spin, where those energies span 3.8 meV per spin. The spins are U 1.0 μB, by the orders' net moments. Spin–orbit coupling is left out, and the functional describes the f moments of U badly, so what follows may be far from the truth. One of the orders lies 0.15 meV per spin below the calculated order.", "The chief couplings in meV, each with the first atom's number of such neighbours and how their spins lie: U–U −1.84 (2 at 3.90 Å, opposed), −0.05 (2 at 5.73 Å, parallel), +0.01 (4 at 6.04 Å, opposed), −0.03 (2 at 6.49 Å, opposed), 0.00 (2 at 7.06 Å, parallel), +0.03 (2 at 7.79 Å, parallel).", "All of one atom's couplings add up to: U +3.65 meV. In such a sum each counts as positive where it favours this order. In the model, parallel spins lie 3.7 meV per spin above this order, with the structure held.", "Cooled in UppASD, the model ends in another collinear order, 0.15 meV per spin below this order. That gain is 7.5% of the cooled state's energy. In that state the U–U pairs at 5.73 Å that are parallel in this order have a mean cosine of −1.00, and the U–U pairs at 6.04 Å that are opposed in this order have a mean cosine of +1.00.", "In a classical Monte Carlo (UppASD) the cooled state orders at 4.9 K, against 15 K in mean field. That state isn't the collinear order that was calculated. The Curie–Weiss temperature is −14 K for these classical spins."]}, "run_times": {"this_property": ["r²SCAN+U single point, 15 runs (spin-polarised): from 17 s to 75 s (both of those: 32 atoms, 24 k-points) on 16 vCPUs, summing to 11 min.", "r²SCAN+U single point (16 atoms, 45 k-points, spin-polarised): 33 s on 4 vCPUs (Intel Xeon).", "UppASD, classical Heisenberg Monte Carlo temperature scan with the model's ground state (2 spins and 14 couplings per cell, supercells of some thousands of spins): 31 s on 16 vCPUs (AMD EPYC).", "Together these used 3.1 vCPU-hours."]}}